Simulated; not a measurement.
{"formula": "Sr2Zn3In", "space_group": "Cm", "property": "plasma frequency and Fermi velocity", "method": {"name": "r²SCAN", "program": "The DFT code and BoltzTraP2 26.3.1", "known_error": "In our tests on 28 metals, its plasma frequencies missed the measured ones by 13% in the median and were mostly too high, most of all in the magnets Fe and FeSn, at 1.7 and 2.6 times the measured."}, "notes": ["BoltzTraP2 interpolated the bands from 375 irreducible k-points. The sums over the Fermi surface are at 300 K, without spin–orbit coupling. The plasma frequency is Drude's, unscreened. All electrons are taken to have one mean free path λ, which isn't calculated. Correlations that make electrons heavier are left out."], "structure": {"cell": {"a": 11.183, "b": 4.752, "c": 7.905, "beta": 133.81}, "sites": [["Sr", "2a", 0, 0, 0], ["Sr", "2a", 0.0867, 0, 0.5908], ["Zn", "2a", 0.3707, 0, 0.1767], ["Zn", "2a", 0.3897, 0, 0.5987], ["Zn", "2a", 0.7097, 0, 0.0221], ["In", "2a", 0.7084, 0, 0.4021]], "relaxed_in": "r²SCAN", "starting_structure": "a calculated one from the Alexandria database"}, "values": {"plasma_frequency_eV": 3.5, "rms_fermi_velocity_1e5_m_per_s": 5.15, "resistivity_times_mean_free_path_1e-16_ohm_m2": 23.7, "lowest_plasma_frequency_eV": 2.64, "highest_plasma_frequency_eV": 4.11, "resistivity_times_mean_free_path_along_best_axis_1e-16_ohm_m2": 17.5, "resistivity_times_mean_free_path_along_worst_axis_1e-16_ohm_m2": 34.6}, "ground_state": {"method": "r²SCAN", "program": "dft", "energy_above_hull_meV_per_atom": 16, "magnetic_order": "none"}, "notes_on_the_results": {"notes": ["The plasma frequency is 4.11 eV along b, 3.59 at 4° from the normal to the bc plane and 2.64 at 4° from c, with a root mean square of 3.50. On their own k-mesh, these sums have 0.45 states per eV and atom at the Fermi level.", "The resistivity times λ is 17.5 × 10⁻¹⁶ Ω m² along b, 24.6 at 9° from the normal to the bc plane and 34.6 at 9° from c, with a harmonic mean of 23.7."]}, "run_times": {"this_property": ["r²SCAN single point with band energies, 3 runs (6 atoms, 320 k-points): from 11 s (bands at 143 k-points) to 14 s (bands at 320 k-points) on 16 vCPUs (AMD EPYC), summing to 37 s.", "BoltzTraP2, band interpolation and Boltzmann transport, 2 runs (6 atoms, 4 bands): 8 s (143 irreducible k-points) and 10 s (375 irreducible k-points) on 4 vCPUs (AMD EPYC).", "Together these used 11 vCPU-minutes."]}}